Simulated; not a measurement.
{"formula": "C12H18BrNO3", "space_group": "P2_1", "property": "relaxed structure and formation energy", "method": {"name": "r²SCAN+rVV10", "program": "dft", "known_error": "On molecular and organic crystals with hydrogen in our tests, none with a Hubbard U, it put 14 formation energies 0.1 eV per atom below their measured enthalpies, and made volumes 5% too small, on average. Its competing phases and elements may have used any of our builds. Put on one zero, their energies agreed within 0.13 meV per atom in nine of ten, but about one magnetic run in fifty ended in another state."}, "notes": ["The hull is built from a list of measured and predicted phases of these elements, in the same method. Most of those were relaxed by a learned potential and then loosely by DFT, which in a few left the potential's cell as it was.", "The formation energy leaves out zero-point energy, which matters with so much hydrogen.", "The cohesive energy is relative to free atoms, and not to free molecules.", "An organic compound can lie far above the hull and still keep, since its bonds change only over high barriers.", "The groups are judged by their atoms' distances, and leave out bonds to metals.", "A label such as C1 counts that element's sites, in the structure's order.", "The formation energy is relative to graphite, H₂ molecules, O₂ molecules, N₂ molecules and solid Br₂.", "Our list of phases has no other structure of this formula, so none was compared.", "In a crystal of molecules, the gap in r²SCAN+rVV10 was typically 35 to 45% narrower than by G₀W₀ in our tests."], "values": {"formation_energy_eV_per_atom": -0.269, "energy_above_hull_meV_per_atom": 182, "cohesive_energy_eV_per_atom": 4.54, "band_gap_eV": 3.52, "gap_is_direct": false, "least_direct_gap_eV": 3.72, "density_g_per_cm3": 1.59, "volume_Å3_per_atom": 9.1, "magnetic_order": "none", "covalent_groups_of_non_metals_per_formula_unit": {"C12H18BrNO3": 1}, "dimensions_of_bonding": 0, "is_polar": true, "nearest_neighbours_Å": {"C–H": 1.08, "C–O": 1.2, "C–C": 1.34, "C–N": 1.38, "C–Br": 2.03}, "neighbours": {"C1, C4, C6 and C10": "3 H at 1.09 Å and 1 C at 1.50 to 1.53 Å", "C2": "1 O at 1.23 Å, 1 N at 1.38 Å and 1 C at 1.48 Å", "C3": "3 C (1 at 1.34, 1 at 1.48 and 1 at 1.50 Å)", "C5": "1 H at 1.09 Å and 3 C (1 at 1.52, 1 at 1.53 and 1 at 1.54 Å)", "C7": "1 H at 1.09 Å and 2 C at 1.34 and 1.47 Å (C–C–C 124°)", "C8": "1 H at 1.08 Å, 2 C at 1.47 and 1.51 Å (C–C–C 113°) and 1 Br at 2.03 Å", "C9": "1 H at 1.09 Å, 1 N at 1.47 Å and 2 C at 1.53 and 1.54 Å", "C11": "2 O at 1.20 and 1.34 Å and 1 N at 1.40 Å", "C12": "2 H at 1.09 Å (110° apart), 1 O at 1.45 Å and 1 C at 1.53 Å (O–C–C 104°)", "H1, H2, H3, H4, H5, H6, H7, H8, H9, H10, H11, H12, H13, H14, H15, H16, H17 and H18": "1 C at 1.08 to 1.09 Å", "O1 and O2": "1 C at 1.20 to 1.23 Å", "O3": "2 C at 1.34 and 1.45 Å (110° apart)", "N": "3 C (1 at 1.38, 1 at 1.40 and 1 at 1.47 Å)", "Br": "1 C at 2.03 Å"}, "lowest_mixture_of_other_formulas": [{"formula": "CH4", "space_group": "I-43m", "share_of_atoms": 0.286, "formation_energy_eV_per_atom": -0.258, "structure_is_from": "the Materials Project"}, {"formula": "C", "share_of_atoms": 0.286}, {"formula": "H2O", "space_group": "R-3", "share_of_atoms": 0.257, "formation_energy_eV_per_atom": -1.067, "structure_is_from": "the Materials Project"}, {"formula": "NH4Br", "space_group": "P-43m", "share_of_atoms": 0.171, "formation_energy_eV_per_atom": -0.6, "structure_is_from": "the Materials Project"}], "energy_above_that_mixture_meV_per_atom": 182}, "structure": {"cell": {"a": 9.829, "b": 6.13, "c": 10.593, "beta": 93.26}, "sites": [["C", "2a", 0.0105, 0, 0.1231], ["C", "2a", 0.1411, 0.3247, 0.2153], ["C", "2a", 0.1407, 0.129, 0.1327], ["C", "2a", 0.1783, 0.8704, 0.4975], ["C", "2a", 0.1846, 0.6324, 0.4565], ["C", "2a", 0.2396, 0.487, 0.5649], ["C", "2a", 0.2438, 0.1009, 0.0566], ["C", "2a", 0.2396, 0.9481, 0.9491], ["C", "2a", 0.2666, 0.6138, 0.3377], ["C", "2a", 0.2823, 0.0503, 0.8282], ["C", "2a", 0.3755, 0.274, 0.3164], ["C", "2a", 0.4206, 0.634, 0.3611], ["H", "2a", 0.0399, 0.5089, 0.9714], ["H", "2a", 0.0608, 0.5615, 0.8103], ["H", "2a", 0.0298, 0.8275, 0.1439], ["H", "2a", 0.0812, 0.5797, 0.4281], ["H", "2a", 0.118, 0.8865, 0.5805], ["H", "2a", 0.1317, 0.9724, 0.422], ["H", "2a", 0.1429, 0.864, 0.9353], ["H", "2a", 0.1723, 0.4973, 0.6432], ["H", "2a", 0.2033, 0.1661, 0.7955], ["H", "2a", 0.2435, 0.3154, 0.5372], ["H", "2a", 0.2293, 0.7323, 0.2673], ["H", "2a", 0.2801, 0.9345, 0.5221], ["H", "2a", 0.2931, 0.9284, 0.7547], ["H", "2a", 0.3339, 0.2033, 0.067], ["H", "2a", 0.3414, 0.5365, 0.6012], ["H", "2a", 0.378, 0.1388, 0.8442], ["H", "2a", 0.4518, 0.716, 0.4489], ["H", "2a", 0.4678, 0.7116, 0.2824], ["O", "2a", 0.0376, 0.436, 0.2184], ["O", "2a", 0.3943, 0.0809, 0.3072], ["O", "2a", 0.4687, 0.4101, 0.3702], ["N", "2a", 0.2588, 0.3943, 0.2811], ["Br", "2a", 0.3695, 0.6999, 0.9947]], "relaxed_in": "r²SCAN+rVV10", "before_relaxation": {"source": "a measured one from the Crystallography Open Database", "space_group": "P2_1", "cell": {"a": 10.006, "b": 6.251, "c": 10.842, "beta": 93.34}, "sites": [["C", "2a", 0.0204, 0, 0.1311], ["C", "2a", 0.141, 0.3278, 0.2168], ["C", "2a", 0.1437, 0.1398, 0.1334], ["C", "2a", 0.1796, 0.86, 0.503], ["C", "2a", 0.1855, 0.6246, 0.4577], ["C", "2a", 0.2344, 0.4805, 0.5632], ["C", "2a", 0.2413, 0.1244, 0.0537], ["C", "2a", 0.2425, 0.975, 0.9482], ["C", "2a", 0.2634, 0.61, 0.3435], ["C", "2a", 0.2854, 0.0749, 0.8316], ["C", "2a", 0.3724, 0.2744, 0.3152], ["C", "2a", 0.4168, 0.6301, 0.3649], ["H", "2a", 0.0298, 0.5156, 0.9487], ["H", "2a", 0.036, 0.5433, 0.8024], ["H", "2a", 0.0473, 0.8502, 0.1429], ["H", "2a", 0.0915, 0.5806, 0.4335], ["H", "2a", 0.127, 0.8674, 0.5764], ["H", "2a", 0.1376, 0.9495, 0.4375], ["H", "2a", 0.1501, 0.916, 0.9323], ["H", "2a", 0.1775, 0.4995, 0.6329], ["H", "2a", 0.2248, 0.1928, 0.8077], ["H", "2a", 0.2304, 0.3311, 0.5359], ["H", "2a", 0.23, 0.7205, 0.2825], ["H", "2a", 0.2706, 0.9116, 0.5239], ["H", "2a", 0.2828, 0.9674, 0.7656], ["H", "2a", 0.3159, 0.2175, 0.0664], ["H", "2a", 0.327, 0.5176, 0.589], ["H", "2a", 0.3768, 0.1299, 0.8449], ["H", "2a", 0.4409, 0.7056, 0.4433], ["H", "2a", 0.4558, 0.7081, 0.2961], ["O", "2a", 0.0395, 0.4369, 0.2222], ["O", "2a", 0.3875, 0.0873, 0.3039], ["O", "2a", 0.4635, 0.4069, 0.3701], ["N", "2a", 0.2562, 0.3952, 0.2845], ["Br", "2a", 0.3665, 0.7327, 0.995]]}}, "measured": ["Measured at 173 K: a = 10.006 Å, b = 6.251 Å, c = 10.842 Å and β = 93.34° (Sekiya et al., Organic letters, 2017; COD 1545782). The relaxed volume is 5.9% smaller. In the measured cell, the relaxed fractional coordinates put every atom but H within 0.18 Å of its measured place, and every H within 0.31 Å. A measured place of H is often rough, above all where it was found with X-rays, which hardly see H and put it too near the atom that it is bonded to."], "notes_on_the_results": {"notes": ["DFT reaches this structure both by itself and after a learned potential has taken the relaxation's first steps. No distortion of lower symmetry was looked for, except any that an order of spins or orbitals brings, so the crystal may be unstable against one.", "Its volume ends 6% smaller than in the measured structure from which it began. The calculation leaves out thermal and zero-point expansion.", "The strongest bonds, judged by their lengths, form separate C₁₂H₁₈O₃NBr groups, and the shortest contact between those is H–H at 2.13 Å. Between atoms other than H it is C–O at 2.81 Å.", "No moments survive from a start with parallel spins.", "The band gap is indirect, from Γ to the zone-boundary point k = (0, 0.5, 0). The least direct gap lies at a point near k = (0.13, 0.42, −0.08). Here k is in the reciprocal axes of the conventional cell."]}, "run_times": {"relaxation_and_ground_state": ["The learned potential PET-MAD, first guess at the structure, which DFT may not use (70 atoms): 56 s on 4 vCPUs (AMD EPYC).", "r²SCAN+rVV10 single point, 2 runs (70 atoms, 18 k-points, spin-polarised): 17 s each on 16 vCPUs (AMD EPYC).", "r²SCAN+rVV10 relaxation, 3 runs (70 atoms): from 25 s (8 k-points, 13 steps) to 41 s (18 k-points, 14 steps) on 16 vCPUs (AMD EPYC), summing to 99 s.", "r²SCAN+rVV10 single point with band energies, 3 runs (70 atoms, 18 k-points): from 16 s (bands at 25 k-points) to 34 s (bands at 67 k-points) on 16 vCPUs (AMD EPYC), summing to 72 s.", "Together these used 58 vCPU-minutes."]}}